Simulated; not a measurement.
{"formula": "GaCl3", "space_group": "C2/m", "property": "refractive index and optical absorption", "method": {"name": "r²SCAN+rVV10 by independent particles, moved to HSE06's gap, without excitons, local fields, phonons or spin–orbit coupling", "program": "dft", "known_error": "In our tests on three crystals of molecules or rare-gas atoms the refractive index was 6 to 9% too high, partly because their relaxed cells are denser than the measured ones."}, "notes": ["The onsets rest on HSE06's gap, which is too narrow in such crystals, and leave out excitons, which lower a real edge and so take back much of that error, or reverse it. In our two tests, that gap lay 0.3 and 0.4 eV above the measured edge of absorption.", "The remaining notes are on the crystal's structure and ground state.", "In a crystal of molecules, the gap in r²SCAN+rVV10 was typically 35 to 45% narrower than by G₀W₀ in our tests."], "structure": {"cell": {"a": 11.947, "b": 6.742, "c": 6.959, "beta": 125.78}, "sites": [["Ga", "4i", 0.1599, 0, 0.2322], ["Cl", "4g", 0, 0.2414, 0], ["Cl", "4i", 0.1937, 0, 0.5682], ["Cl", "4i", 0.3231, 0, 0.1965]], "relaxed_in": "r²SCAN+rVV10", "starting_structure": "a measured one from the Crystallography Open Database"}, "values": {"refractive_index_at_long_wavelengths": 1.7, "electronic_permittivity": 2.88, "refractive_index_at_589_nm": 1.72, "refractive_index_at_589_nm_by_polarisation": {"along b": 1.68, "at 57° from c": 1.74, "at 22° from a": 1.75}, "birefringence_at_long_wavelengths": 0.073, "birefringence_at_589_nm": 0.078, "abbe_number": 40, "onset_of_direct_absorption_at_1_per_μm_eV": 5.67, "onset_above_band_gap_eV": 0.05, "onset_of_direct_absorption_at_10_per_μm_eV": 6.17, "direct_absorption_at_589_nm_per_μm": 0, "efficiency_of_an_ideal_solar_cell_0.5_μm_thick_by_direct_absorption_percent": 0.0}, "ground_state": {"method": "r²SCAN+rVV10", "program": "dft", "energy_above_hull_meV_per_atom": 0, "magnetic_order": "none"}, "notes_on_the_results": {"notes": ["Every transition is moved up by 0.91 eV, which makes the least direct gap 5.62 eV, as in HSE06. That is also its band gap, to within 0.02 eV.", "The transition across r²SCAN+rVV10's least direct gap, at Γ, is allowed: its Kane energy 2|p|²/m is 1.47 eV, as a mean over polarisations. Another strong transition lies only 0.08 eV higher, and isn't counted.", "Some polarisation reaches 1 per μm at 5.62 eV, and at 5.92 eV all of them do, a spread of 0.30 eV. The first polarisation lies along b and the last at 5° from a, 90° apart.", "Up to 13 eV, the mean ε₂, smoothed by 0.1 eV, has peaks of 1.8 at 6.7 eV, 4.1 at 8.5 eV, 5.0 at 9.4 eV and 4.6 at 11.2 eV."]}, "run_times": {"this_property": ["HSE06 single point with band energies (8 atoms, 3×3×3 k-mesh, bands at 7 k-points): 12 s on 16 vCPUs (AMD EPYC).", "r²SCAN+rVV10 single point with independent-particle optics (8 atoms, 72 k-points, 36-point k-mesh for the optics, 75 bands, k·p interpolation between the k-points): 33 s on 4 vCPUs (AMD EPYC).", "r²SCAN+rVV10 single point with independent-particle optics (8 atoms, 72 k-points, 1 k-point for the optics, 23 empty bands): 21 s on 4 vCPUs (AMD EPYC).", "Together these used 6.8 vCPU-minutes."]}}